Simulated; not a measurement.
{"material": "amorphous Ga₂₄Se₇₆", "nominal_atomic_percent": {"Ga": 24.0, "Se": 76.0}, "how_its_cells_were_made": "A learned potential (a NEP) cooled 6 melts of about 100 atoms (starting temperature 1200 K) at 0.7 K/ps, under 0.3 GPa, and another, PET-MAD, annealed them. VASP, in r²SCAN+rVV10 without spin, then relaxed each glass's atoms and volume at 0 K. The melts were cooled under a load, which was chosen to bring six trial glasses near their measured densities. So fast a quench leaves more disorder than a real glass has, and the composition may really crystallise or unmix.", "cell": "Number 6 of 6. One cell's values scatter about the glass's.", "atoms_in_the_cell": {"Ga": 24, "Se": 76}, "structure": {"method": "A learned potential's quench, last relaxed in r²SCAN+rVV10 by our DFT code.", "cubic_cell_side_angstrom": 14.141, "positions_angstrom": {"Ga": [[4.45, 10.51, 10.86], [1.19, 6.61, 13.92], [9.7, 7.71, 11.47], [13.77, 10.54, 5.13], [6.32, 10.01, 5.06], [6.22, 7.97, 11.62], [0.77, 7.21, 6.1], [13.22, 6.71, 11.09], [7.71, 4.69, 10.28], [1.62, 3.76, 6.72], [11.01, 5.72, 8.62], [2.56, 7.53, 11.12], [14.07, 3.57, 13.32], [10.79, 4.08, 11.73], [11.5, 10.07, 2.19], [2.74, 9.75, 5.65], [3.12, 1.16, 8.74], [5.08, 7.12, 8.82], [5.62, 3.87, 7.52], [2.69, 1.07, 12.32], [1.56, 8.2, 3.11], [1.35, 12.6, 11.0], [12.9, 11.64, 13.72], [3.49, 1.76, 4.8]], "Se": [[9.99, 7.13, 1.58], [11.98, 2.32, 13.0], [2.29, 12.86, 13.28], [12.03, 8.97, 4.4], [3.28, 0.49, 2.79], [2.46, 5.3, 12.15], [11.57, 12.46, 2.56], [10.45, 11.69, 5.04], [8.54, 3.75, 12.3], [0.37, 1.7, 6.91], [9.13, 1.09, 4.46], [9.53, 10.23, 7.06], [7.97, 8.66, 6.31], [7.42, 2.95, 8.72], [8.07, 11.69, 8.38], [5.51, 11.96, 12.56], [1.51, 10.62, 3.59], [5.0, 0.03, 9.55], [2.77, 7.54, 1.25], [11.36, 6.33, 12.6], [5.72, 2.61, 0.14], [5.93, 6.16, 6.85], [12.58, 12.51, 5.72], [8.78, 4.06, 3.18], [0.98, 0.31, 3.37], [6.36, 1.49, 2.19], [11.98, 1.51, 2.43], [4.59, 10.95, 6.42], [5.6, 5.75, 10.86], [1.25, 0.85, 10.34], [3.36, 3.57, 8.51], [8.02, 8.37, 13.02], [12.44, 10.15, 10.1], [0.52, 8.3, 12.17], [6.31, 6.07, 1.02], [0.04, 5.38, 7.32], [9.24, 9.29, 2.01], [0.26, 13.43, 0.21], [10.65, 1.64, 6.19], [2.94, 7.39, 5.03], [5.4, 8.97, 3.05], [12.51, 7.58, 9.0], [2.52, 3.89, 4.53], [6.77, 11.89, 1.96], [10.87, 12.77, 0.3], [7.72, 13.91, 1.29], [14.13, 2.44, 3.17], [10.04, 0.0, 10.38], [13.7, 5.28, 0.79], [11.66, 3.65, 5.64], [4.1, 8.75, 12.55], [2.75, 7.43, 8.81], [11.82, 3.71, 9.63], [13.04, 9.46, 0.52], [9.16, 6.22, 3.6], [0.67, 9.49, 7.04], [2.29, 0.35, 6.56], [9.0, 13.81, 8.27], [8.19, 0.44, 11.74], [7.67, 11.82, 4.17], [1.89, 2.45, 14.05], [6.15, 9.3, 9.54], [4.95, 1.38, 11.49], [2.5, 11.09, 9.63], [8.9, 6.67, 9.43], [10.93, 2.95, 0.99], [13.56, 7.19, 3.9], [0.39, 4.58, 11.03], [10.24, 5.34, 6.39], [5.72, 2.71, 5.29], [7.6, 12.23, 11.58], [7.05, 0.69, 5.44], [4.55, 4.45, 0.91], [13.05, 12.25, 11.31], [6.13, 6.74, 3.25], [10.41, 10.02, 11.28]]}}, "density": {"method": "The volume that VASP's r²SCAN+rVV10 gave after the learned potential's quench.", "known_error": "It was about 4% under the measured density in 32 chalcogenide glasses and films.", "g_per_cm3": 4.51}, "thermal_conductivity": {"method": "Calculated by the harmonic theory of Allen and Feldman, in r²SCAN+rVV10 without spin, by our plane-wave PAW DFT code. That relaxed the cell's atoms again at its volume, to 0.003 eV/Å, and found its force constants by perturbation theory, at 420 eV and Γ. They were interpolated to 4×4×4 wavevectors. The long-ranged forces of the Born charges are left out in this cell, where the filled and empty levels at that k-point, which may be a defect's, lie within 0.5 eV, and the levels there are smeared by 0.05 eV. A mode's diffusivity sums its couplings to the others by the heat flux, and we gave that sum's delta function a Gaussian's standard deviation of 0.38 meV, which is four spacings of the lower half of the modes. The modes have Bose–Einstein statistics, and the structure is frozen at every temperature. Anharmonicity, the long free paths of sound waves, any electrons' heat and a film's interfaces are left out.", "known_error": "It usually reads low, and it failed its check on changes. For about 35 chalcogenide glasses and films at room temperature, it gave a median of about 0.75 of the measured value, and 0.6 to 1.15 for eight in ten. Most bulk selenides read about 0.7, as did Ge₂Sb₂Te₅, the best-measured film, while one laboratory's films and two Te-rich glasses mostly read high. It followed the changes among bulk Ge–Ga–Se glasses, but among like tellurides it did worse than assuming none. Other temperatures are unchecked, and many such glasses soften or crystallise below 600 K.", "at_300_k_w_per_m_k": 0.152, "along_x_y_and_z_at_300_k_w_per_m_k": [0.178, 0.148, 0.131], "by_temperature_w_per_m_k": {"100 K": 0.137, "150 K": 0.146, "200 K": 0.149, "250 K": 0.151, "300 K": 0.152, "400 K": 0.153, "500 K": 0.154, "600 K": 0.154}}, "run_times": ["r²SCAN+rVV10 relaxation, perturbation theory and Allen–Feldman sums in our DFT code (100 atoms): 3,734 s on 16 vCPUs (AMD EPYC)."]}